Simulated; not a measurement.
{"formula": "CaAlB3O7", "space_group": "Cmme", "property": "lattice thermal conductivity", "of": {"temperature_K": 600}, "method": {"name": "the phonons' Boltzmann equation with three-phonon, four-phonon and isotope scattering, and wave-like tunnelling between branches, on forces from r²SCAN", "program": "The DFT code, phono3py 4.13 and FourPhonon 1.3, with our own scripts for the force constants", "known_error": "In our test of r²SCAN near 300 K on 44 crystals that are bonded in three dimensions, it lay typically 13% above single crystals' measured values and 50% above polycrystals', and one in ten was off by a factor of 2."}, "notes": ["The conductivity is a mean over directions, for the perfect lattice as it is at 0 K, whether or not that survives to this temperature.", "The force constants were fitted to the forces in 58 randomly displaced supercells, with Born charges found by perturbation theory with r²SCAN.", "The strongest bonds set the cubic forces' share, which says little of a loosely held atom.", "The carriers' medians are weighted by the heat that each mode carries, and that of the free path needn't be the product of the other two. These medians follow whichever modes still carry the heat, so more scattering can raise them.", "Branches are counted from the lowest at each wavevector.", "The phonons' mesh has 270 wavevectors, and a listed mode's share of the heat is that of all its equivalent wavevectors together. The modes nearest Γ also stand for the longer waves that the mesh misses, so their shares, and those of the lowest frequencies, depend on the mesh.", "Tunnelling between branches is in the conductivity, and is left out of the shares of the heat and of the medians.", "The grains' walls are taken to scatter every phonon. The values by axis within one grain have the bulk crystal's tunnelling.", "An element's sites are numbered in the order in which the structure lists them.", "Wavevectors q are in the reciprocal axes of the conventional cell.", "The remaining notes are on the crystal's structure and ground state.", "The gap in r²SCAN is typically 20 to 30% too narrow, by our tests."], "values": {"conductivity_W_per_m_K": 5.6, "conductivity_by_axis_W_per_m_K": {"a": 5.1, "b": 6.4, "c": 5.2}, "isotopically_pure_conductivity_W_per_m_K": 5.6, "conductivity_in_100_nm_grains_W_per_m_K": 4.8, "conductivity_by_axis_within_one_100_nm_grain_W_per_m_K": {"a": 4.7, "b": 5.5, "c": 4.2}, "frequency_below_which_heat_is_carried_in_100_nm_grains_cm-1": {"50%": 209, "90%": 701}, "percent_of_heat_by_the_lowest_three_branches_in_100_nm_grains": 34, "lattice_thermal_diffusivity_mm2_per_s": 1.4, "isochoric_heat_capacity_MJ_per_m3_K": 4.01, "heat_carriers": {"median_free_path_nm": 4.0, "median_speed_km_per_s": 4.5, "median_lifetime_ps": 1.1, "percent_of_heat_capacity_that_carries_half_the_heat": 1.5}, "frequency_below_which_heat_is_carried_cm-1": {"50%": 160, "90%": 680}, "percent_of_heat_by_frequency_cm-1": {"0 to 100": 32, "100 to 200": 25, "200 to 300": 11, "300 to 400": 6, "400 to 500": 6, "500 to 600": 7, "600 to 700": 4, "700 to 800": 3, "800 to 900": 1, "over 900": 4}, "percent_of_heat_by_branch": {"1": 8, "2": 20, "3": 12, "4": 9, "5": 2, "6": 2, "7 to 72": 46}, "modes_that_carry_the_most_heat": [{"branch": 4, "at": "q = (0, 1/3, 0)", "equivalent_wavevectors": 2, "frequency_cm-1": 109, "speed_km_per_s": 11, "lifetime_ps": 8.5, "percent_of_heat": 7.2}, {"branch": 3, "at": "q = (0, 0, 1/9)", "equivalent_wavevectors": 2, "frequency_cm-1": 93, "speed_km_per_s": 11, "lifetime_ps": 9.6, "percent_of_heat": 6.6}, {"branch": 2, "at": "q = (0, 1/3, 1/9)", "equivalent_wavevectors": 4, "frequency_cm-1": 90, "speed_km_per_s": 6.7, "lifetime_ps": 9.6, "percent_of_heat": 4.8}, {"branch": 2, "at": "q = (1/5, 0, 1/9)", "equivalent_wavevectors": 4, "frequency_cm-1": 79, "speed_km_per_s": 6.1, "lifetime_ps": 8.6, "percent_of_heat": 3.4}, {"branch": 2, "at": "q = (1/5, 1/3, 1/9)", "equivalent_wavevectors": 8, "frequency_cm-1": 97, "speed_km_per_s": 5.7, "lifetime_ps": 3.9, "percent_of_heat": 2.5}, {"branch": 3, "at": "q = (1/5, 0, 0)", "equivalent_wavevectors": 2, "frequency_cm-1": 84, "speed_km_per_s": 9.4, "lifetime_ps": 4.2, "percent_of_heat": 2.3}, {"branch": 2, "at": "q = (1/5, 1/3, 0)", "equivalent_wavevectors": 4, "frequency_cm-1": 79, "speed_km_per_s": 5.6, "lifetime_ps": 5.1, "percent_of_heat": 1.8}, {"branch": 2, "at": "q = (0, 0, 1/9)", "equivalent_wavevectors": 2, "frequency_cm-1": 52, "speed_km_per_s": 6.0, "lifetime_ps": 7.9, "percent_of_heat": 1.7}], "heat_capacity_weighted_anharmonic_linewidth_percent_of_frequency": 3.2, "cubic_forces_at_classical_thermal_displacements_percent_of_harmonic": 15, "four_phonon_percent_of_heat_carrying_phonons_scattering": 15, "tunnelling_percent_of_conductivity": 23}, "structure": {"cell": {"a": 7.958, "b": 11.718, "c": 4.368}, "sites": [["Ca", "4e", 0.25, 0.25, 0], ["Al", "4c", 0, 0, 0], ["B", "4b", 0.25, 0, 0.5], ["B", "8m", 0, 0.1367, 0.4578], ["O", "4g", 0, 0.25, 0.329], ["O", "8m", 0, 0.1313, 0.7762], ["O", "16o", 0.1465, 0.073, 0.3]], "relaxed_in": "r²SCAN", "starting_structure": "a measured one from the Crystallography Open Database"}, "ground_state": {"method": "r²SCAN", "program": "dft", "energy_above_hull_meV_per_atom": 0, "magnetic_order": "none"}, "notes_on_the_results": {"notes": ["The conductivity would be 19% higher without four-phonon scattering, and unchanged in the relaxation-time approximation.", "Our own correction for the longest sound waves, which phono3py's mesh samples poorly, gives 12% of the conductivity.", "Tunnelling isn't calculated again for the mean values without four-phonon scattering, with one isotope of each element and in grains, but is held at 1.3 W/(m K).", "By the fitted force constants, the lowest optical mode at Γ is 108 cm⁻¹, with 90% of its kinetic energy on Ca; and the lowest mode of the waves that double the cell, at q = (0, 0, 1/2), is 68 cm⁻¹, moving the atoms mostly along a, with 54% of its kinetic energy on Ca and 40% on O (23% on O1 and 13% on O3).", "A separate calculation of its harmonic spectrum, by frozen waves, found no imaginary mode at its own wavevectors."]}, "run_times": {"this_property": ["Drawing of randomly displaced supercells: 3 s on 4 vCPUs (Intel Xeon).", "r²SCAN single point, 56 runs: from 7 s (72 atoms, 2×2×2 k-mesh) to 24 s (120 atoms, 9 k-points) on 16 vCPUs, summing to 12 min.", "r²SCAN single point, 6 runs: from 12 s (72 atoms, 3 k-points) to 22 s (96 atoms, 3 k-points) on 4 vCPUs (AMD EPYC), summing to 99 s.", "r²SCAN DFPT permittivity and Born charges with their ground state (24 atoms, 54 k-points, further k-points of its own for the field's response): 10 s on 16 vCPUs (AMD EPYC).", "phono3py and FourPhonon, phonon Boltzmann transport with three-phonon scattering and randomly sampled four-phonon processes, after a fit of force constants to given forces (24 atoms, 270 three-phonon q-points): 5.2 min on 16 vCPUs (AMD EPYC).", "Together these used 4.7 vCPU-hours."]}}